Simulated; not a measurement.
{"property": "capture of carriers at a defect's level", "host": "wurtzite AlN", "formula": "AlN", "space_group": "P6_3mc", "defect": "Ge on a site of Al next to Sc on a site of Al", "symbol": "Ge_Al–Sc_Al", "level": "(0/-1)", "method": "Every value is calculated by DFT, and not measured, in our plane-wave PAW DFT code. Each is under its method's name: the screened hybrid HSE06; DD-r²SCAN, which is r²SCAN with a share of 1/ε∞ = 0.236 of unscreened exact exchange; the middle-range hybrid HISS; or plain r²SCAN, whose gap is too narrow. The cell has 160 sites, on r²SCAN's lattice, with one mean-value k-point and smooth cutoffs centred on 480 eV (HSE06 and HISS) and 510 eV (DD-r²SCAN and r²SCAN). Each charge's start came from a search of many sites, shapes and spins in r²SCAN and HSE06, on an earlier build. HSE06 relaxed those starts. To find two states that a downhill path joins, one charge's structure is then given the other charge and relaxed. Each method relaxed both states at those spins, and followed each along the line through the minima, with closed shells kept unpolarised. Lower electronic states were searched for at both minima's structures, and not at the other points. The points take a looser SCF tolerance than the default, which moved a test's energy by under 0.2 meV. Where the carrier leaves its orbital on the defect, the difference of the two curves is extended as a straight line. Levels have Kumagai and Oba's correction (Phys. Rev. B 89, 195205), and count from that method's own band edges. The ions beyond the cell are added, as a second vibration that a point charge displaces, to the relaxation energies, Huang–Rhys factors, light, barriers and cross-sections. Cross-sections follow Alkauskas, Yan and Van de Walle (Phys. Rev. B 90, 075202), on each method's anharmonic curves. All take HSE06's electron–phonon coupling with the bands within 26 meV of the edge, uncorrected for the cell's charge, and a point charge's Sommerfeld factor at HSE06's harmonic mean mass. That analysis is by our own code. There is no spin–orbit coupling, dispersion term, vibrational entropy or narrowing of the gap by vibrations.", "lab_check": {"result": "This kind missed most of the marks that were set before it was compared with measurements. Only its levels passed. The figures are HSE06's, mostly for Si, Ge and GaN, and no gate oxide or silicon nitride was checked.", "levels": "Passed in HSE06 and DD-r²SCAN, and missed in the other two. 55 of 57 were found, and missed by 0.13 eV on average (10% of the gap), and by up to 0.67. DD-r²SCAN's missed by 0.13, HISS's by 0.18 and r²SCAN's by 0.28. Differences within a host missed by 0.14 eV, which is 90% of their mean size, though those over 0.2 eV had the right sign in 93% of pairs. The only three in oxides (Ga₂O₃ and ZnO) were all about 0.4 eV too shallow (34 to 71% of their depth). HSE06's gaps of GaN and AlN are 8% too narrow, and the other hybrids' 5 to 16% too wide. Oxides' gaps may be further off.", "relaxation_energies": "Missed. 20 were too large by 0.17 eV on average (53% of the measured mean), as an offset and not a factor, and the other hybrids' were larger still. In GaN about 0.07 eV of that comes from how the measured ones are defined. Changes within a host were good to 28%, and those over 0.1 eV had the right sign in 96% of pairs. Ten phonon energies were 37% too low, largely as they leave out the ions beyond the cell.", "light": "Missed. All 16 energies were too low, by 0.45 eV on average (17%; DD-r²SCAN's missed by 12% and HISS's by 11%) and by up to 1.3 in ZnO, though changes over 0.2 eV within a host all had the right sign. Ten widths in GaN were within 11% on average, but their order was unreliable.", "cross_sections": "Missed badly. 30 of 44 got a value. The 16 that release under three times their relaxation energy were off by a median factor of 10, and by up to 10⁵. The other 14 were off by a median factor of about 6,000, and by up to 10¹⁰ or more, nearly all too low, as were all 7 at attractive centres.", "barriers": "Missed. The cross-sections' own had a value for only 11, which missed by 0.02 eV on average, or as much as their size. Of the 16 classical barriers on the curves, 8 were under 0.1 eV, and the rest were 0.12 to 2.3 eV. So a high barrier or a small cross-section here doesn't show that the real capture is slow."}, "known_error": "A random sample, of 69 levels of 25 defects, was repeated in HSE06 in a cell about twice as large, at one k-point. In gaps over 2 eV the levels moved by 0.3% of the gap on average, the relaxation energies by 1.5% of their mean and the barriers by 5% of theirs. In narrower gaps those were 1.3%, 7% and 27%, the last mostly in a few cases. Cross-sections typically moved under twofold, but at worst by over 10⁵ (in Ge). By the later, fuller set of those repeats, about one in nine distances between the minima, and one in seven Huang–Rhys factors, moved by 10% or more. Searching 26 crossings in all coordinates changed their barriers by about 20% of their mean, and lowered 5 by over 0.1 eV. In a small cell, VASP's HSE06 repeated 172 sums of the two relaxation energies to 0.3% of their mean in the wider gaps, and to 0.5% in the narrower. In one more it ended in another electronic state, and was 55% higher. A barrier that rests on an extended curve is rough. Searching 61 defects again, with three times the random moves, found a lower state at 7 of their 183 stable charges (4%).", "definitions": "Q is the mass-weighted distance along the straight line from the higher charge's minimum (x = 0) to the lower's (x = 1). A charge's relaxation energy is its energy at the other's structure above its own minimum. Its phonon energy is from the cell's curvature along Q about that minimum, and its Huang–Rhys factor counts the phonons in its relaxation. A barrier on the curves is the least classical energy at which the two states meet, with the carrier at its band's edge. Tunnelling or a crossing off the line can make a real activation energy far lower, and a repulsive centre's field adds to it. Marcus's is (released − λ)²/4λ, for the mean relaxation energy λ, where the two are within twofold. A capture is inverted if it releases more than the final charge's relaxation energy. Light's energies are vertical ones, between the level and that band's edge. They're given where they lie in the gap and both charges keep the carrier on the defect, and don't show that it glows. A width is at half height, for a Gaussian. It takes one vibration along the line for all those in the cell, and so is narrower than they would give wherever soft and stiff ones both take part. A cross-section is for direct capture by many phonons alone, into one final structure, and is the coefficient over √(3kT/m), with the density-of-states mass. It leaves out capture through excited or hydrogen-like states, other vibrations, Auger capture and light, so a real one can be far larger. The carrier is taken to be in its band, though many oxides trap holes by themselves. A host's atom between the sites, with an empty site beside it, has sometimes just swung aside by about 1 Å, with its bonds whole. A small v is a vacancy.", "notes_with_values_in_HSE06_unless_they_name_another_method": ["Some of these results are doubtful; see the notes after them."], "band_gap_eV": {"HSE06": 5.59, "DD-r²SCAN": 6.65, "HISS": 6.62, "r²SCAN": 4.91}, "level_above_valence_band_eV": {"HSE06": 4.69, "DD-r²SCAN": 5.32, "HISS": 5.33, "r²SCAN": 4.11}, "distance_between_the_minima_u½Å": {"HSE06": 2.22, "DD-r²SCAN": 2.24, "HISS": 2.32, "r²SCAN": 2.17}, "longest_move_of_an_atom_Å": {"HSE06": 0.19, "DD-r²SCAN": 0.2, "HISS": 0.2, "r²SCAN": 0.19}, "part_of_each_relaxation_energy_from_ions_beyond_the_cell_eV": 0.2, "states": [{"charge": 0, "net_spin_μB": 1, "structure_in_HSE06": "One Sc lies on a 4-fold site of Al, with 4 N at 2.04 to 2.10 Å. One Ge lies on a 4-fold site of Al, with 4 N at 1.89 to 1.97 Å. Those two atoms are 2.85 Å apart.", "relaxation_energy_eV": {"HSE06": 1.22, "DD-r²SCAN": 1.27, "HISS": 1.34, "r²SCAN": 1.17}, "phonon_energy_meV": {"HSE06": 40, "DD-r²SCAN": 41, "HISS": 40, "r²SCAN": 41}, "Huang_Rhys_factor": {"HSE06": 27.0, "DD-r²SCAN": 28.0, "HISS": 30.0, "r²SCAN": 26.0}}, {"charge": -1, "net_spin_μB": 0, "structure_in_HSE06": "One Sc lies on a 4-fold site of Al, with 4 N at 2.03 to 2.14 Å. One Ge lies 0.36 Å from a 4-fold site of Al, with 4 N at 2.03 to 2.09 Å. Those two atoms are 2.64 Å apart.", "relaxation_energy_eV": {"HSE06": 1.23, "DD-r²SCAN": 1.31, "HISS": 1.39, "r²SCAN": 1.17}, "phonon_energy_meV": {"HSE06": 44, "DD-r²SCAN": 46, "HISS": 46, "r²SCAN": 44}, "Huang_Rhys_factor": {"HSE06": 25.0, "DD-r²SCAN": 26.0, "HISS": 28.0, "r²SCAN": 24.0}}], "electron_capture": {"reaction": "Ge_Al–Sc_Al(0) + e⁻ → Ge_Al–Sc_Al(-1)", "centre": "neutral", "energy_released_eV": {"HSE06": 0.9, "DD-r²SCAN": 1.33, "HISS": 1.29, "r²SCAN": 0.8}, "barrier_on_the_curves_eV": {"HSE06": 0.02, "DD-r²SCAN": 0.0, "HISS": 0.0, "r²SCAN": 0.03}, "Marcus's_barrier_eV": {"HSE06": 0.02, "DD-r²SCAN": 0.0, "HISS": 0.0, "r²SCAN": 0.03}, "absorbed_light_that_frees_the_carrier_eV": {"HSE06": 2.12, "DD-r²SCAN": 2.6, "HISS": 2.63, "r²SCAN": 1.97}, "direct_multiphonon_cross_section_at_300_K_cm²": {"HSE06": 1.5e-14, "DD-r²SCAN": 3.8e-14, "HISS": 3.5e-14, "r²SCAN": 1.1e-14}, "its_range_among_the_hybrids_in_decades": 0.4, "in_HSE06": {"coupling_eV_per_u½Å": 0.085, "coupling_taken_at": "Ge_Al–Sc_Al(-1)", "Sommerfeld_factor_at_300_K": 1.0, "coefficient_at_300_K_cm³_per_s": 3.2e-07, "cross_section_cm²": {"150 K": 2.1e-14, "450 K": 1.2e-14}, "its_activation_energy_near_300_K_eV": -0.01}}, "hole_capture": {"reaction": "Ge_Al–Sc_Al(-1) + h⁺ → Ge_Al–Sc_Al(0)", "centre": "attractive", "energy_released_eV": {"HSE06": 4.69, "DD-r²SCAN": 5.32, "HISS": 5.33, "r²SCAN": 4.11}, "barrier_on_the_curves_eV": {"HSE06": "over 2.5", "DD-r²SCAN": "over 2.5", "HISS": "over 2.5", "r²SCAN": "over 2.5"}, "Marcus's_barrier_eV": {"HSE06": 2.45, "DD-r²SCAN": "over 2.5", "HISS": "over 2.5", "r²SCAN": 1.84}, "emitted_light_eV": {"HSE06": 3.47, "DD-r²SCAN": 4.05, "HISS": 3.99, "r²SCAN": 2.93}, "its_width_at_0_K_eV": {"HSE06": 0.59, "DD-r²SCAN": 0.6, "HISS": 0.61, "r²SCAN": 0.58}, "absorbed_light_that_frees_the_carrier_eV": {"DD-r²SCAN": 6.63}, "doubts_on_the_cross_section": "In HSE06 the capture releases over three times its relaxation energy, where one vibration gives far too little, and other routes usually take over. An attractive centre often captures much faster through its hydrogen-like states.", "direct_multiphonon_cross_section_at_300_K_cm²": {"HSE06": "under 1e-24", "DD-r²SCAN": "under 1e-24", "HISS": "under 1e-24", "r²SCAN": "under 1e-24"}, "in_HSE06": {"coupling_eV_per_u½Å": 0.0071, "coupling_taken_at": "Ge_Al–Sc_Al(0)", "Sommerfeld_factor_at_300_K": 16.0}}, "agreement_between_methods": {"the_level_lies": {"in the gap's upper half": "HSE06, DD-r²SCAN, HISS and r²SCAN"}, "the_lower_barrier_on_the_curves_is": {"the electron's": "HSE06, DD-r²SCAN, HISS and r²SCAN"}, "the_electron's_capture_is": {"not inverted": "HSE06, HISS and r²SCAN", "inverted": "DD-r²SCAN"}, "the_hole's_capture_is": {"inverted": "HSE06, DD-r²SCAN, HISS and r²SCAN"}, "range_of_λ_among_the_hybrids_as_percent_of_its_mean": 11}, "atoms_in_HSE06": {"orbital_that_takes_the_carrier": "By Löwdin's projections at x = 0.5 and one k-point, which can make like atoms differ, it has 28% on Ge1 (mostly p), 16% on Sc1 (mostly d), 12% on N1 (mostly p), 11% on N2 (mostly p) and 9% on N3 (mostly p), and 2% on the half of the atoms that is furthest from the defect.", "bonds_and_near_distances_that_change_most_Å_from_0_to_-1": ["Sc1–Ge1 2.85 → 2.64", "N1–Ge1 1.893 → 2.072", "N3–Ge1 1.932 → 2.053", "N4–Ge1 1.974 → 2.092", "N2–Ge1 1.927 → 2.033", "Al2–N1 1.856 → 1.799", "Al3–N2 1.876 → 1.823"], "columns": "atom | place at x = 0, in Å from the defect's middle | move to x = 1, in Å | moments at x = 0 and 1, in μB | Bader charges likewise", "nearest_atoms": ["Sc1 | -0.69 1.25 -0.05 | 0.06 -0.04 -0.01 | 0.20 0.00 | 1.86 1.86", "Ge1 | 0.69 -1.25 0.05 | -0.15 0.09 0.06 | 0.22 0.00 | 1.68 1.11", "N1 | 1.08 0.43 -0.75 | 0.05 0.16 -0.10 | 0.10 0.00 | -2.10 -2.15", "N2 | -0.75 -2.32 -0.66 | -0.08 -0.10 -0.06 | 0.10 0.00 | -2.24 -2.29", "N3 | 0.86 -1.37 1.97 | 0.02 -0.04 0.15 | 0.08 0.00 | -2.24 -2.29", "N4 | 2.31 -2.21 -0.56 | -0.05 0.04 0.02 | 0.00 0.00 | -2.25 -2.26", "N5 | -2.43 0.38 -0.67 | 0.01 -0.01 -0.01 | 0.02 0.00 | -2.37 -2.37", "N6 | -0.71 1.36 2.04 | 0.01 0.00 0.01 | 0.02 0.00 | -2.37 -2.37", "N7 | -0.72 3.27 -0.63 | 0.01 0.00 0.00 | 0.01 0.00 | -2.37 -2.38", "Al1 | -2.27 -1.35 0.00 | 0.04 -0.01 -0.01 | 0.06 0.00 | 2.48 2.48", "Al2 | 0.89 0.45 -2.60 | 0.01 0.03 -0.03 | 0.01 0.00 | 2.49 2.48", "Al3 | -0.73 -4.08 -0.01 | -0.02 -0.03 -0.01 | 0.01 0.00 | 2.48 2.48"]}, "curves_in_HSE06": {"columns": "x | Q in u½Å | the cell's energy in eV above its own minimum, of Ge_Al–Sc_Al(0) | of Ge_Al–Sc_Al(-1). Brackets mark a point that the curve leaves out, as one charge's electrons are changing their state there or before it, and a dash one that wasn't obtained.", "points": ["-1.88 | -4.17 | 2.734 | –", "-1.35 | -2.99 | 1.399 | –", "-0.83 | -1.84 | 0.566 | (2.480)", "-0.38 | -0.83 | 0.126 | 1.728", "0.00 | 0.00 | 0.000 | 1.030", "0.25 | 0.56 | 0.062 | 0.611", "0.50 | 1.11 | 0.252 | 0.281", "0.75 | 1.67 | 0.573 | 0.072", "1.00 | 2.22 | 1.021 | 0.000", "1.35 | 3.00 | 1.848 | 0.145", "1.71 | 3.80 | 2.921 | 0.600", "2.09 | 4.64 | 4.251 | 1.395", "2.49 | 5.53 | 5.889 | 2.590"]}, "host_crystal": {"primitive_cell_Å": ["3.1071 0.0000 0.0000", "-1.5536 2.6908 0.0000", "0.0000 0.0000 4.9789"], "supercell_matrix": [[-4, 0, 0], [1, -2, 2], [2, 5, 0]], "nearest_image_Å": 12.4, "means_over_directions_in_r²SCAN": {"optical_permittivity": 4.24, "static_permittivity": 8.23, "mean_longitudinal_optical_phonon_meV": 113}, "masses_of_one_band_and_valley_in_HSE06": {"electron": {"density_of_states": 0.3, "harmonic_mean": 0.3}, "hole": {"density_of_states": 1.6, "harmonic_mean": 0.64}}}, "notes_on_the_results": {"notes_with_values_in_HSE06_unless_they_name_another_method": ["Ge_Al–Sc_Al(0) is never the lowest charge (a negative U), by at least 0.28 eV: +1 and -1 are equal at 4.60 eV from the valence band's edge.", "This Ge_Al–Sc_Al(-1) lies 0.37 eV above the lowest that was found at that charge, and so is metastable. The level between the two charges' lowest states is at 4.33 eV from the valence band's edge."]}, "run_times": ["HSE06 relaxation and search for lower electronic states in our DFT code, 4 runs (160 atoms): 16 to 31 s each on one H100.", "HSE06 in our DFT code: both charges' relaxations, the points of both curves, and the searches for lower electronic states (160 atoms): 182 s on one H100.", "HSE06 relaxation of the perfect supercell, and band edges in the primitive cell, in our DFT code (160 atoms): 16 s on one H200.", "HSE06 electron–phonon couplings with the band edges in our DFT code (160 atoms): 89 s on one H100.", "DD-r²SCAN in our DFT code: both charges' relaxations, the points of both curves, and the searches for lower electronic states (160 atoms): 184 s on one H100.", "DD-r²SCAN relaxation of the perfect supercell, and band edges in the primitive cell, in our DFT code (160 atoms): 17 s on one H200.", "HISS in our DFT code: both charges' relaxations, the points of both curves, and the searches for lower electronic states (160 atoms): 198 s on one H100.", "HISS relaxation of the perfect supercell, and band edges in the primitive cell, in our DFT code (160 atoms): 34 s on one H200.", "r²SCAN in our DFT code: both charges' relaxations, the points of both curves, and the searches for lower electronic states (160 atoms): 670 s on 32 vCPUs (AMD EPYC 9755).", "r²SCAN relaxation of the perfect supercell, and band edges in the primitive cell, in our DFT code (160 atoms): 12 s on one H200."]}